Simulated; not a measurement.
{"formula": "BiCu2AlS4", "space_group": "I-42m", "property": "lattice thermal conductivity", "of": {"temperature_K": 300}, "method": {"name": "harmonic phonons by finite displacements in r²SCAN", "program": "Our DFT code for the forces and phonopy 4.13 for the interpolation, with our own scripts for the force constants and sums", "known_error": "In our tests of r²SCAN, 11 of 136 crystals with a measured structure had an imaginary mode, and in 7 crystals whose lowest mode was at 20i to 73i cm⁻¹, VASP's lay within 9 cm⁻¹ of it."}, "notes": ["Wavevectors q are in the reciprocal axes of the conventional cell.", "The vibrations are calculated without spin–orbit coupling, which can shift them with such heavy atoms.", "The remaining notes are on the crystal's structure and ground state.", "The ground state's two gaps alone don't show whether spin–orbit coupling has inverted the bands.", "r²SCAN puts Cu's and Ag's filled d levels too high, so such a compound's gap is typically 0.6 to 1.1 eV too narrow, and can close.", "With spin–orbit coupling a gap in r²SCAN is usually too narrow, unless the bands are inverted, so it needn't be nearer the real one than the gap without."], "structure": {"cell": {"a": 5.666, "c": 10.477}, "sites": [["Bi", "2a", 0, 0, 0], ["Cu", "4d", 0, 0.5, 0.25], ["Al", "2b", 0, 0, 0.5], ["S", "8i", 0.2152, 0.2152, 0.3604]], "relaxed_in": "r²SCAN", "starting_structure": "a calculated one from the Alexandria database"}, "values": {"conductivity_W_per_m_K": null}, "ground_state": {"method": "r²SCAN", "program": "our DFT code", "energy_above_hull_meV_per_atom": 71, "magnetic_order": "none"}, "notes_on_the_results": {"notes": ["No conductivity was calculated, since the Boltzmann equation needs every phonon to be real.", "There are imaginary modes at 1 of the 4 wavevectors that were calculated. The lowest calculated mode is 52i cm⁻¹ at q = (1/2, 0, 1/2). It has 64% of its kinetic energy on Bi and 31% on S. So the crystal would distort at 0 K, unless zero-point motion prevents it. Heat can make such a structure stable, which harmonic phonons can't show."]}, "run_times": {"this_property": ["Our DFT code, r²SCAN single point (8 atoms, 8×8×8 k-mesh): 21 s on 4 vCPUs (AMD EPYC).", "Our DFT code, r²SCAN single point, 34 runs: from 13 s (8 atoms, 8×8×8 k-mesh) to 43 s (16 atoms, 256 k-points) on 16 vCPUs (AMD EPYC), summing to 15 min.", "Our DFT code, r²SCAN DFPT permittivity and Born charges with their ground state (8 atoms, 147 k-points, further k-points of its own for the field's response): 14 s on 16 vCPUs (AMD EPYC).", "phonopy, phonon spectrum and thermal properties from given force constants (8 atoms): 2 s on 4 vCPUs (AMD EPYC).", "phonopy, phonon density of states from given force constants (8 atoms): 2 s on 4 vCPUs (AMD EPYC).", "Together these used 4.2 vCPU-hours."]}}